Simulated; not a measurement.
{"material": "amorphous In₃₆Zn₃₆Sn₂₈ oxide", "nominal_atomic_percent": {"In": 14.63, "O": 59.35, "Sn": 11.38, "Zn": 14.63}, "how_its_cells_were_made": "The learned potential PET-MAD-S 1.6 cooled 6 melts of about 96 atoms (starting temperature 3100 to 3900 K) at 75 to 240 K/ps, with its pressure corrected to DFT's, to 45% of their starting temperature, and then to 300 K in a few ps. VASP, in r²SCAN+rVV10 without spin, then relaxed each glass's atoms and volume at 0 K. Springs kept the hot anions from pairing. So fast a quench leaves more disorder than a real glass has, and the composition may really crystallise or unmix.", "cell": "Number 1 of 6. One cell's values scatter about the glass's.", "atoms_in_the_cell": {"In": 14, "O": 57, "Sn": 11, "Zn": 14}, "structure": {"method": "A learned potential's quench, last relaxed in r²SCAN+rVV10 by our DFT code.", "cubic_cell_side_angstrom": 10.896, "positions_angstrom": {"In": [[6.76, 10.72, 2.23], [3.47, 9.58, 7.71], [6.06, 8.41, 5.03], [8.93, 7.46, 2.71], [0.74, 3.63, 6.23], [0.46, 5.56, 3.52], [4.56, 2.39, 1.35], [5.92, 5.37, 0.01], [3.21, 7.63, 0.18], [8.53, 3.15, 4.01], [0.15, 6.66, 10.8], [9.48, 9.27, 6.67], [2.88, 4.13, 9.35], [3.07, 5.09, 2.11]], "O": [[1.46, 3.71, 2.82], [7.07, 1.42, 3.55], [5.39, 8.68, 7.07], [3.29, 0.34, 6.42], [10.34, 7.32, 4.33], [10.14, 0.04, 8.01], [4.08, 5.78, 9.8], [4.94, 5.37, 7.03], [3.13, 7.28, 7.18], [4.3, 8.52, 9.5], [10.49, 3.19, 10.77], [8.1, 5.95, 6.97], [8.13, 0.4, 0.63], [6.79, 4.32, 4.44], [4.67, 2.82, 8.5], [5.48, 2.0, 5.82], [8.62, 1.89, 5.71], [9.26, 5.5, 9.96], [10.83, 10.66, 10.73], [8.18, 2.37, 9.39], [10.12, 3.29, 7.56], [5.96, 3.21, 10.88], [7.78, 8.93, 1.77], [7.18, 0.77, 7.55], [2.63, 10.84, 9.31], [5.52, 0.08, 9.41], [10.49, 10.2, 5.21], [7.34, 5.61, 1.53], [3.44, 3.71, 5.4], [9.42, 8.02, 10.35], [2.12, 2.99, 7.79], [4.74, 6.46, 1.52], [1.95, 10.44, 3.77], [1.35, 8.15, 9.78], [4.88, 4.1, 2.63], [10.07, 4.47, 4.83], [2.44, 6.12, 3.85], [1.03, 1.2, 1.77], [2.95, 3.46, 0.46], [4.93, 6.6, 4.64], [6.6, 6.59, 9.33], [3.76, 1.66, 3.21], [5.44, 9.92, 3.75], [1.09, 1.84, 5.3], [1.14, 5.39, 9.26], [10.57, 9.02, 1.99], [7.63, 9.76, 5.48], [8.07, 8.8, 8.14], [5.05, 0.42, 1.19], [10.23, 7.36, 7.5], [10.15, 6.02, 1.81], [9.0, 3.09, 2.06], [1.38, 9.38, 7.28], [1.35, 5.58, 6.27], [3.02, 9.48, 1.2], [1.86, 6.38, 1.07], [7.35, 7.09, 3.98]], "Sn": [[0.83, 10.02, 9.09], [6.06, 5.78, 3.1], [9.05, 1.66, 7.69], [9.24, 9.64, 0.55], [8.53, 6.94, 8.73], [6.96, 0.73, 5.43], [3.72, 2.23, 6.83], [3.3, 5.79, 5.67], [1.8, 1.7, 3.49], [4.88, 6.96, 8.28], [6.25, 1.91, 9.31]], "Zn": [[5.01, 3.0, 4.25], [9.01, 4.64, 0.94], [6.62, 5.15, 6.16], [6.55, 9.85, 8.28], [1.24, 10.22, 1.38], [1.26, 6.95, 7.87], [10.48, 4.19, 9.16], [0.31, 9.14, 3.84], [3.76, 10.32, 2.93], [9.14, 1.97, 0.44], [1.36, 10.78, 5.83], [1.06, 2.96, 0.96], [4.04, 10.45, 10.62], [9.71, 6.19, 5.9]]}}, "density": {"method": "The volume that VASP's r²SCAN+rVV10 gave after the learned potential's quench.", "known_error": "It was 4% from the measured density (root mean square) in 45 oxide glasses and dense films.", "g_per_cm3": 6.09}, "thermal_conductivity": {"method": "Calculated by the harmonic theory of Allen and Feldman, in r²SCAN+rVV10 without spin, by our plane-wave PAW DFT code. That relaxed the cell's atoms again at its volume, to 0.003 eV/Å, and found its force constants by perturbation theory, at 500 eV and Γ. They were interpolated to 4×4×4 wavevectors, with the long-ranged forces of the Born charges. A mode's diffusivity sums its couplings to the others by the heat flux, and we gave that sum's delta function a Gaussian's standard deviation of 1 meV, which is four spacings of the lower half of the modes. The modes have Bose–Einstein statistics, and the structure is frozen at every temperature. Anharmonicity, the long free paths of sound waves, any electrons' heat and a film's interfaces are left out.", "known_error": "It usually reads low, and it failed its check on films. For about 55 bulk oxide glasses at room temperature, it gave a median 0.8 of the measured value, and 0.65 to 1.1 for eight in ten. About a quarter of those were measured as diffusivities, which we multiplied by our own heat capacities. For 19 oxide and nitride films the median was 0.8 too, but that range was 0.5 to 1.6, and it predicted the changes between one laboratory's films no better than assuming none. In–Zn and In–Ga–Zn oxides read 0.45 to 0.75, and no oxide of Hf or Zr could be checked. Other temperatures are nearly unchecked, and the cold values can be much lower still, as Si₃N₄'s was at 100 K.", "at_300_k_w_per_m_k": 0.727, "along_x_y_and_z_at_300_k_w_per_m_k": [0.771, 0.643, 0.766], "by_temperature_w_per_m_k": {"100 K": 0.427, "150 K": 0.548, "200 K": 0.631, "250 K": 0.687, "300 K": 0.727, "400 K": 0.775, "500 K": 0.8, "600 K": 0.816}}, "dielectric_response": {"method": "Perturbation theory in r²SCAN+rVV10 by our DFT code, on a shifted 2×2×2 mesh, with the ions' part from the harmonic modes at Γ. One soft mode can dominate that part in a cell.", "known_error": "These weren't themselves checked against measurements. In 356 oxide cells both constants were a median 2% above those of a method in VASP, whose static constant erred by about 25% against measured oxides. That one was 1.6 to 1.8 times too high for five of nine films with much La or Zr, and only 0.4 to 0.6 of the four highest measured constants, those of Nb₂O₅, SrTa₂O₆, LaLuO₃ and a bismuth borate.", "electronic_dielectric_constant": 4.2, "static_dielectric_constant": 13.4, "mean_born_charges_e": {"In": 3.2, "O": -2.05, "Sn": 3.83, "Zn": 2.14}}, "notes_on_the_results": {"remarks": ["2 of the 6 melts showed Bragg peaks at first, and ended amorphous only when cooled again, faster."]}, "run_times": ["r²SCAN+rVV10 relaxation, perturbation theory with a field and Allen–Feldman sums in our DFT code (96 atoms): 694 s on 16 vCPUs (AMD EPYC)."]}